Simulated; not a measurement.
{"formula": "PuSBr", "space_group": "Pmmn", "property": "altermagnetism and spin splitting", "method": {"name": "r²SCAN+rVV10", "program": "dft", "known_error": "Its classing of a given order agreed with a second analysis for all 137 antiferromagnets in our tests, so it is as sure as the calculated order and structure."}, "notes": ["In the calculated order, spins are opposed in all of the Pu–Pu pairs at 4.24 Å and in none at 4.29 Å. The real crystal's pattern can be another.", "The values leave out spin–orbit coupling.", "The remaining notes are on the crystal's structure and ground state.", "A partly filled 5f shell has several states in r²SCAN, and a calculation can end in one that is up to 0.1 eV per atom above the lowest, with another gap and another ranking of the magnetic orders.", "The moments on plutonium are the spins alone, without the orbital moment, which opposes the spin and is usually as large or larger. The real moments on plutonium, and their order, may be quite different, or they may vanish. With five 5f electrons plutonium's real moment is about 1 μB at most, and with six it is zero, so a larger spin here doesn't mean a larger real moment.", "r²SCAN puts the filled 5f levels of plutonium too high and the empty ones too low, so the real gap may be much wider than r²SCAN's.", "r²SCAN+rVV10 can choose the wrong magnetic order, or give one to a crystal that really has none."], "caution": "The crystal's structure or ground state is in some doubt; see the notes after the results.", "structure": {"origin_choice": 2, "cell": {"a": 4.287, "b": 5.427, "c": 7.749}, "sites": [["Pu", "2a", 0.25, 0.25, 0.1586], ["S", "2b", 0.25, 0.75, 0.0738], ["Br", "2b", 0.25, 0.75, 0.591]], "relaxed_in": "r²SCAN+rVV10", "starting_structure": "a calculated one, made by putting other elements into a structure from the Materials Project or the Crystallography Open Database and relaxing it with the learned potential PET-OMat"}, "values": {"is_altermagnet": false, "largest_spin_moment_within_a_sphere_μB": 4.74}, "ground_state": {"method": "r²SCAN+rVV10", "program": "dft", "energy_above_hull_meV_per_atom": 51, "magnetic_order": "antiferromagnetic"}, "notes_on_the_results": {"notes": ["It isn't an altermagnet, since a translation takes one spin's atoms to the other's, which makes the two spins' bands the same at every k-point. None of the orders that were searched is one.", "The remaining notes are on the crystal's structure and ground state.", "The crystal's relaxation moved far from the starting structure.", "Against the structure on which the magnetic orders were first compared, the lowest one's relaxation strains the crystal by up to 1.2% and shifts atoms by up to 0.05 Å."]}}